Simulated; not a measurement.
{"what": "The passage of one Sb atom through monolayer 1H-MoTe₂ with O in place of one Te of the upper face.", "series": ["Metals through monolayer 1H-MoTe₂ with O in place of one Te of the upper face (the metal changes)", "Sb through openings in monolayer 1H-MoTe₂ (the opening changes)", "Sb through sheets with O in place of one chalcogen of the upper face (the sheet changes)"], "method": "Plane-wave PAW DFT in our DFT code, with a smooth cutoff about 540 eV, Gaussian smearing of 0.01 eV, a dipole correction and a search for lower electronic states at each minimum and top. Structures, and every value that names no other method, are from r²SCAN+rVV10 on Γ alone, at its own lattice constant. The values of HSE06+rVV10, rev-vdW-DF2, RPBE are single points at those structures, and not their own minima or saddles. HSE06's rVV10 has our DFT code's own fitted damping. RPBE has no dispersion. Each value under energies includes the change that r²SCAN+rVV10 gave on a Γ-centred 3×3 k-mesh. The periodic cell is neutral, with one guest, and the sheet free-standing, with no substrate, metal film or field. Energies are static, with no zero-point or thermal terms, and with collinear spin and no spin–orbit coupling.", "search": "The learned potential PET-MAD-S 1.6 proposed the structures: it dropped the atom on up to ten spots of each face (or of one, where they're alike) and put it at 16 random places in the sheet, all within 2.6 Å of the defect's middle, and relaxed 11 ways through, of which 3 had their minima relaxed in DFT. The minima and tops given here were then relaxed in r²SCAN+rVV10, with every atom free and the cell fixed, the tops by a climbing elastic band. The atom was also dropped into the widest channel in r²SCAN+rVV10 itself. The path is the lowest over all those hops, which may be joined through copies by symmetry. Hops that looked far lower than the highest weren't climbed. No path was tried on which the atom stays behind in place of one of the sheet's, so a lower route may exist. The landings and the path were chosen on the coarser k-mesh. In choosing the deepest minimum, one more within 0.15 eV of the lowest was also compared on the finer one.", "lab_check": "The barriers are unchecked, as we found no measured one for a metal's passage through a known opening. Against related measurements, mostly on supported sheets or bulk crystals, r²SCAN+rVV10 missed two of our marks. Taking a top under the free atom's energy plus 0.3 eV as passable, it gave 4 of 5 reported outcomes (3 of them inferred with DFT's help), but not the only one that was blocked, Au at bilayer silica. For K on graphene it gave a binding 46% (0.46 eV) stronger, and a height just over 7% lower, than those on graphite, against marks of 25% and 7%. It met our marks on 6 bond lengths in graphene's holes (1.2% off on average; 4 are EXAFS fits of N-doped carbon powders) and on adatoms' sites and magnetism (5 of 6 right, but not Co's site).", "known_errors": "The search can miss a lower path or minimum. A second one, with other random starts and twice the effort, moved 5 of 58 random cases' barriers by over 0.1 eV: one down by 0.4 eV (53%), and four up by 8 to 14%. Another learned potential led DFT to a barrier over 0.1 eV lower in 2 of 27 (by 4 to 5%), and to such a deeper minimum in 1 of 28 (by 7% of its binding). Cells about twice as large moved 10 barriers by 0.05 eV on average (1.5% of their mean, but 45% of the smallest), and their binding energies by up to 7%, though the cases that depend most on the k-mesh weren't among them. In 4 cases VASP, on the same structures, differed by up to 0.02 eV in the barrier (at most 8%) and up to 0.13 eV in the binding energy (29% of that one).", "definitions": "A minimum counts if the guest has pulled none of the sheet's atoms from its place and lies within 3.4 Å of the defect's axis, or else only where no other was found. A landing is the lowest such one that an atom dropped from that side relaxed into, which can lie within the sheet, or at which the proposed paths stopped at over 2.3 Å from the middle on that side, if the way from there has the same top. A barrier is the path's top over that landing, so it leaves out the energy to get away again afterwards. The binding energy is the free atom's and the empty sheet's, less that of the deepest minimum that counts, which needn't lie on the path. A height is over the sheet's middle plane, as that lies about the atom. The solid metal is rhombohedral Sb.", "empty_sheet": {"cell": "Mo21O1Te41", "unstrained_lattice_constant_A": 3.54, "faces_are_alike": false, "widest_straight_channel_radius_to_the_nuclei_A": 1.92, "cell_moment_muB": {"r²SCAN+rVV10": 0.0, "HSE06+rVV10": 0.0, "rev-vdW-DF2": 0.0, "RPBE": 0.0}, "highest_filled_and_lowest_empty_level_from_the_upper_vacuum_eV": {"r²SCAN+rVV10": [-5.13, -4.0], "HSE06+rVV10": [-5.37, -3.89]}, "about": "This is the lowest form that was found from starts near the plain cut. One whose atoms have hopped to other sites could be lower.", "largest_move_as_the_opening_relaxed_A": 0.35}, "free_atom_moment_muB": {"r²SCAN+rVV10": 3.0, "HSE06+rVV10": 3.0, "rev-vdW-DF2": 3.0, "RPBE": 3.0}, "outcome": "In r²SCAN+rVV10 the cell's moment is 3 μB at the upper landing and 1 at the top, so the barrier assumes that the spin changes freely on the way.", "energies": {"barrier_from_above_eV": {"r²SCAN+rVV10": 2.41, "HSE06+rVV10": 1.8, "rev-vdW-DF2": 2.32, "RPBE": 2.55}, "barrier_from_below_eV": {"r²SCAN+rVV10": 2.22, "HSE06+rVV10": 1.61, "rev-vdW-DF2": 2.16, "RPBE": 2.57}, "binding_energy_eV": {"r²SCAN+rVV10": 0.53, "HSE06+rVV10": 0.61, "rev-vdW-DF2": 0.57, "RPBE": -0.06}, "top_over_the_free_atom_eV": {"r²SCAN+rVV10": 1.88, "HSE06+rVV10": 1.19, "rev-vdW-DF2": 1.74, "RPBE": 2.61}, "deepest_minimum_over_the_solid_metal_eV": {"r²SCAN+rVV10": 2.26}, "top_over_the_solid_metal_eV": {"r²SCAN+rVV10": 4.67}, "deepest_minimum_over_an_adatom_on_the_perfect_sheet_eV": {"r²SCAN+rVV10": -0.12, "HSE06+rVV10": -0.12, "rev-vdW-DF2": 0.0, "RPBE": 0.04}, "top_over_an_adatom_on_the_perfect_sheet_eV": {"r²SCAN+rVV10": 2.29, "HSE06+rVV10": 1.68, "rev-vdW-DF2": 2.32, "RPBE": 2.6}}, "agreement": {"barrier_from_above": "The 4 functionals span 0.75 eV (31% of r²SCAN+rVV10's value), and agree on the sign.", "binding_energy": "The 4 functionals span 0.67 eV (126% of r²SCAN+rVV10's value), and differ in sign.", "top_over_the_free_atom": "The 4 functionals span 1.42 eV (76% of r²SCAN+rVV10's value), and agree on the sign."}, "rates": {"about": "log₁₀ of the passages a second of an atom at the upper landing, by Arrhenius's law with an assumed, and not calculated, attempt frequency of 10¹³ per second. It leaves out getting away on the far side, and the atom's leaving by easier ways.", "at_100_C": {"r²SCAN+rVV10": -19.5, "HSE06+rVV10": -11.3, "rev-vdW-DF2": -18.3, "RPBE": -21.4, "spread_in_decades": 10.1}, "at_400_C": {"r²SCAN+rVV10": -5.0, "HSE06+rVV10": -0.5, "rev-vdW-DF2": -4.4, "RPBE": -6.1, "spread_in_decades": 5.6}}, "landing_from_above": {"height_A": 4.04, "nearest_neighbours_A": {"O": [2.93]}, "guest_hirshfeld_moment_muB": 2.42, "guest_bader_charge_e": 0.11, "largest_move_of_a_sheet_atom_A": 0.01, "cell_moment_muB": {"r²SCAN+rVV10": 3.0, "HSE06+rVV10": 3.0, "rev-vdW-DF2": 3.0, "RPBE": 3.0}, "highest_filled_and_lowest_empty_level_from_the_upper_vacuum_eV": {"r²SCAN+rVV10": [-5.14, -4.03], "HSE06+rVV10": [-5.38, -3.92]}}, "landing_from_below": {"height_A": -4.52, "nearest_neighbours_A": {"Te": [3.37, 3.42, 3.42]}, "guest_hirshfeld_moment_muB": 2.21, "guest_bader_charge_e": 0.04, "largest_move_of_a_sheet_atom_A": 0.03, "cell_moment_muB": {"r²SCAN+rVV10": 3.0, "HSE06+rVV10": 3.0, "rev-vdW-DF2": 3.0, "RPBE": 3.0}, "highest_filled_and_lowest_empty_level_from_the_upper_vacuum_eV": {"r²SCAN+rVV10": [-4.95, -4.01], "HSE06+rVV10": [-5.2, -3.9]}}, "top_of_the_path": {"height_A": -1.7, "nearest_neighbours_A": {"Mo": [2.62], "Te": [2.67, 2.69, 2.87]}, "guest_hirshfeld_moment_muB": 0.0, "guest_bader_charge_e": 0.24, "sheet_bonds_opened": ["Mo–Te from 2.74 to 3.80 Å", "Mo–Te from 2.73 to 4.65 Å"], "sheet_bonds_made": ["Mo–Te from 4.29 to 2.99 Å"], "largest_move_of_a_sheet_atom_A": 1.09, "cell_moment_muB": {"r²SCAN+rVV10": 1.0, "HSE06+rVV10": 1.0, "rev-vdW-DF2": 1.0, "RPBE": 1.0}, "highest_filled_and_lowest_empty_level_from_the_upper_vacuum_eV": {"r²SCAN+rVV10": [-4.84, -4.33], "HSE06+rVV10": [-5.17, -4.33]}, "energy_of_bending_the_sheet_alone_eV": 4.78}, "path": {"about": "From above to below, in r²SCAN+rVV10, without the finer mesh. Energies count from the landing from above, and the images' include the smearing's entropy.", "steps": [{"minimum_eV": 0.0, "height_A": 4.04, "nearest_neighbours_A": {"O": [2.93]}}, {"hop": "climbed", "top_eV": 0.44, "images_height_A": [4.04, 3.77, 3.61, 3.3, 2.9], "images_eV": [0.0, 0.07, 0.19, 0.44, 0.39], "images_cell_moment_muB": [3.0, 3.0, 3.0, 3.0, 1.0]}, {"minimum_eV": 0.39, "height_A": 2.9, "nearest_neighbours_A": {"O": [2.11], "Mo": [2.87]}}, {"hop": "not climbed, as it looked far lower than the highest"}, {"minimum_eV": 0.74, "height_A": 2.47, "nearest_neighbours_A": {"Mo": [2.69], "Te": [2.77, 2.82]}}, {"hop": "climbed", "top_eV": 2.02, "images_height_A": [2.47, 1.94, 0.86, 0.28, 0.34, 0.44], "images_eV": [0.74, 1.62, 1.86, 0.83, 2.02, 1.94], "images_cell_moment_muB": [1.0, 1.0, 1.0, 1.0, 1.0, 1.0], "its_dips_relaxed": [{"minimum_eV": 0.74, "height_A": 0.12, "nearest_neighbours_A": {"Mo": [2.63, 2.7, 2.79], "Te": [2.75, 2.77]}}]}, {"minimum_eV": 1.94, "height_A": 0.44, "nearest_neighbours_A": {"O": [2.23], "Mo": [2.67, 2.73, 2.9], "Te": [2.8, 2.89]}}, {"hop": "climbed", "top_eV": 2.02, "images_height_A": [0.44, 0.34, 0.28, 0.23, 0.12], "images_eV": [1.94, 2.02, 1.57, 0.91, 0.74], "images_cell_moment_muB": [1.0, 1.0, 1.0, 1.0, 1.0]}, {"minimum_eV": 0.74, "height_A": 0.12, "nearest_neighbours_A": {"Mo": [2.63, 2.7, 2.79], "Te": [2.75, 2.77]}}, {"hop": "climbed", "top_eV": 1.88, "images_height_A": [0.12, -0.06, -0.34, -0.56, -0.83], "images_eV": [0.74, 0.85, 1.49, 1.88, 1.75], "images_cell_moment_muB": [1.0, 1.0, 1.0, 1.0, 1.0]}, {"minimum_eV": 1.75, "height_A": -0.83, "nearest_neighbours_A": {"Mo": [2.59, 2.75, 2.81], "Te": [2.67, 2.74]}}, {"hop": "climbed", "top_eV": 2.28, "images_height_A": [-0.83, -0.98, -1.7, -2.32, -2.61], "images_eV": [1.75, 1.74, 2.28, 2.07, 2.01], "images_cell_moment_muB": [1.0, 1.0, 1.0, 1.0, 1.0]}, {"minimum_eV": 2.01, "height_A": -2.61, "nearest_neighbours_A": {"Te": [2.76, 2.8, 2.9], "Mo": [2.77]}}, {"hop": "climbed", "top_eV": 2.01, "images_height_A": [-2.61, -2.65, -2.92, -3.2, -3.6, -4.06, -4.29, -4.38], "images_eV": [2.01, 2.01, 1.7, 1.49, 1.01, 0.34, 0.13, 0.09], "images_cell_moment_muB": [1.0, 1.0, 1.0, 1.0, 1.0, 1.0, 1.0, 1.0]}, {"minimum_eV": 0.09, "height_A": -4.38, "nearest_neighbours_A": {"Te": [2.7]}}, {"hop": "climbed", "top_eV": 0.36, "images_height_A": [-4.38, -4.3, -4.37, -4.56, -4.52], "images_eV": [0.09, 0.12, 0.36, 0.21, 0.18], "images_cell_moment_muB": [1.0, 1.0, 1.0, 3.0, 3.0]}, {"minimum_eV": 0.18, "height_A": -4.52, "nearest_neighbours_A": {"Te": [3.37, 3.42, 3.42]}}], "crosses_this_far_from_the_axis_A": 2.0, "higher_paths_tops_eV": [2.31, 2.52]}, "structures": {"about": "Cartesian positions in Å, from r²SCAN+rVV10, of the guest and of 24 of the sheet's atoms about its way.", "cell": [[15.928, 3.065, 0.0], [-10.619, 12.261, 0.0], [0.0, 0.0, 18.0]], "empty": ["Mo -1.58 0.92 -0.10", "O 0.00 0.00 0.85", "Te 0.00 0.00 -2.14", "Te -1.72 2.95 1.76", "Te -1.78 3.04 -1.80", "Mo 3.52 -2.03 -0.02", "Mo 1.58 0.91 -0.10", "Te 3.41 0.01 1.76", "Te 3.52 0.02 -1.80", "Mo 0.00 4.06 -0.02", "Te 1.72 2.94 1.76", "Te 1.78 3.03 -1.80", "Mo 5.28 1.04 0.02", "Mo 3.54 4.05 0.02", "Te 5.30 3.05 1.84", "Te 5.32 3.07 -1.77", "Mo -3.52 -2.03 -0.02", "Te -1.69 -2.96 1.76", "Te -1.75 -3.06 -1.80", "Te -3.40 0.02 1.76", "Te -3.52 0.02 -1.80", "Mo 0.00 -1.82 -0.10", "Te 1.69 -2.96 1.76", "Te 1.74 -3.06 -1.80"], "landing_from_above": ["Sb 0.00 0.00 3.78", "Mo -1.58 0.92 -0.11", "O 0.00 0.00 0.85", "Te 0.00 0.00 -2.15", "Te -1.72 2.94 1.76", "Te -1.78 3.04 -1.80", "Mo 3.52 -2.03 -0.01", "Mo 1.59 0.91 -0.11", "Te 3.40 0.02 1.76", "Te 3.52 0.01 -1.80", "Mo 0.00 4.06 -0.01", "Te 1.72 2.93 1.76", "Te 1.78 3.04 -1.80", "Mo 5.28 1.04 0.02", "Mo 3.54 4.05 0.02", "Te 5.30 3.05 1.83", "Te 5.32 3.07 -1.77", "Mo -3.52 -2.03 -0.01", "Te -1.69 -2.96 1.76", "Te -1.75 -3.06 -1.80", "Te -3.40 0.02 1.76", "Te -3.52 0.02 -1.80", "Mo -0.01 -1.83 -0.11", "Te 1.68 -2.95 1.76", "Te 1.74 -3.06 -1.80"], "landing_from_below": ["Sb 0.01 2.30 -4.61", "Mo -1.58 0.91 -0.12", "O 0.00 0.00 0.84", "Te 0.00 -0.02 -2.17", "Te -1.71 2.94 1.75", "Te -1.78 3.05 -1.80", "Mo 3.52 -2.03 -0.02", "Mo 1.58 0.91 -0.12", "Te 3.40 0.02 1.75", "Te 3.52 0.01 -1.81", "Mo 0.00 4.07 -0.03", "Te 1.72 2.94 1.75", "Te 1.79 3.04 -1.80", "Mo 5.28 1.04 0.01", "Mo 3.55 4.06 0.03", "Te 5.31 3.05 1.84", "Te 5.33 3.07 -1.77", "Mo -3.52 -2.03 -0.02", "Te -1.70 -2.96 1.77", "Te -1.74 -3.06 -1.79", "Te -3.40 0.02 1.75", "Te -3.52 0.02 -1.81", "Mo 0.00 -1.83 -0.08", "Te 1.69 -2.96 1.77", "Te 1.73 -3.06 -1.79"], "top_of_the_path": ["Sb 1.34 1.20 -1.94", "Mo -1.83 0.88 -0.30", "O -0.23 -0.04 0.56", "Te -0.70 -0.40 -2.60", "Te -1.64 2.88 1.58", "Te -1.88 3.07 -1.95", "Mo 3.79 -2.13 0.14", "Mo 1.75 -0.10 0.30", "Te 3.83 -0.06 2.00", "Te 3.85 -0.16 -1.68", "Mo -0.03 4.13 -0.23", "Te 1.75 2.66 1.31", "Te 1.91 3.81 -2.21", "Mo 5.49 1.02 0.12", "Mo 3.57 4.22 -0.06", "Te 5.25 3.13 1.84", "Te 5.36 3.07 -1.73", "Mo -3.57 -2.05 -0.07", "Te -1.77 -2.94 1.77", "Te -1.92 -3.22 -1.94", "Te -3.47 0.03 1.68", "Te -3.82 0.00 -1.89", "Mo -0.29 -1.92 -0.23", "Te 1.62 -2.72 1.74", "Te 1.81 -2.94 -1.67"]}, "run_times": ["relaxation with r²SCAN+rVV10 in our DFT code (3 atoms): 9 s on 8 vCPUs (AMD EPYC).", "starting structures, relaxed by the learned potential PET-MAD-S 1.6 (63 atoms): 37 s on 4 vCPUs (AMD EPYC).", "r²SCAN+rVV10 relaxations in our DFT code, with searches for lower electronic states, 33 runs (63 to 64 atoms): 151 to 1,662 s each on 16 vCPUs (AMD EPYC, AMD EPYC 9755, Intel Xeon).", "a search for resting places and paths, by the learned potential PET-MAD-S 1.6 (64 atoms): 1,853 s on 8 vCPUs (AMD EPYC).", "r²SCAN+rVV10 climbing elastic band in our DFT code, with a search for lower electronic states at its top, 15 runs (64 atoms): 1,883 to 10,783 s each on 16 vCPUs (AMD EPYC, Intel Xeon).", "single points in our DFT code, with searches for lower electronic states, by r²SCAN+rVV10, rev-vdW-DF2, RPBE, 6 runs (1 to 64 atoms): 119 to 4,063 s each on 16 vCPUs (AMD EPYC, Intel Xeon, Intel Xeon 6975P-C).", "HSE06+rVV10 single point in our DFT code, started from r²SCAN+rVV10's, with searches for lower electronic states, 3 runs (64 atoms): 47 to 91 s each on one H100.", "single points in our DFT code, with searches for lower electronic states, by r²SCAN+rVV10 (63 atoms): 1,892 s on 16 vCPUs (Intel Xeon).", "HSE06+rVV10 single point in our DFT code, started from r²SCAN+rVV10's, with searches for lower electronic states, 2 runs (1 to 63 atoms): 12 to 50 s each on one H200.", "r²SCAN+rVV10 relaxation of the solid metal in our DFT code (2 atoms): 28 s on 8 vCPUs (AMD EPYC)."]}